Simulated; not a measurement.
{"formula": "La2GeMoO8", "space_group": "I-4", "property": "electronic permittivity and Born charges", "method": {"name": "HSE06 perturbation theory, with the ions held, on the structure from r²SCAN", "program": "dft", "known_error": "In our tests of HSE06 on 19 crystals without moments, the electronic permittivity was typically 2% from the measured one, and at worst 35% too low."}, "notes": ["The indices and the reflectance, at normal incidence, hold well below the gap and above the vibrations, and the polarisability is by Clausius and Mossotti's relation. A single permittivity is a mean over directions, and the single index and the reflectance follow from the mean electronic permittivity. The principal indices are listed lowest first, and the birefringence is their spread.", "Tensors have x along a and y in the plane of a and b, and a Born tensor is that of the atom at its site's listed position, with a row for each direction of the field. An element's sites are numbered in the structure's order.", "The structure's stability wasn't tested in HSE06.", "The remaining notes are on the crystal's structure and ground state.", "The gap in r²SCAN is typically 20 to 30% too narrow, by our tests."], "structure": {"cell": {"a": 5.292, "c": 11.701}, "sites": [["La", "2a", 0, 0, 0], ["La", "2c", 0, 0.5, 0.25], ["Ge", "2b", 0, 0, 0.5], ["Mo", "2d", 0, 0.5, 0.75], ["O", "8g", 0.14, 0.2511, 0.8292], ["O", "8g", 0.1505, 0.7625, 0.4162]], "relaxed_in": "r²SCAN", "starting_structure": "a guess, made by putting other elements into another crystal's structure, and relaxing or resizing it with learned potentials"}, "values": {"electronic_permittivity": 4.01, "refractive_index": 2.0, "principal_refractive_indices": [1.975, 2.017, 2.017], "birefringence": 0.042, "reflectance_below_the_gap": 0.112, "electronic_polarisability_Å3_per_formula_unit": 19.6, "electronic_permittivity_tensor": [[4.07, 0, 0], [0, 4.07, 0], [0, 0, 3.9]], "born_charges_e": [{"site": "La1", "mean": 4.49, "tensor": [[4.4, -0.37, 0], [0.37, 4.4, 0], [0, 0, 4.68]]}, {"site": "La2", "mean": 4.42, "tensor": [[4.56, 0.11, 0], [-0.11, 4.56, 0], [0, 0, 4.14]]}, {"site": "Ge", "mean": 3.53, "tensor": [[3.5, 0.14, 0], [-0.14, 3.5, 0], [0, 0, 3.58]]}, {"site": "Mo", "mean": 5.38, "tensor": [[5.72, 0.13, 0], [-0.13, 5.72, 0], [0, 0, 4.69]]}, {"site": "O1", "mean": -2.2, "tensor": [[-1.79, 1.04, -0.3], [1.02, -2.85, 1.13], [-0.22, 1.01, -1.94]]}, {"site": "O2", "mean": -2.26, "tensor": [[-2.13, 0.43, 0.06], [0.46, -2.31, -0.4], [0, -0.52, -2.33]]}]}, "ground_state": {"method": "r²SCAN", "program": "dft", "energy_above_hull_meV_per_atom": 0, "magnetic_order": "none"}, "run_times": {"this_property": ["HSE06 single point (12 atoms, 32 k-points): 9 s on 16 vCPUs (AMD EPYC).", "HSE06 DFPT permittivity and Born charges with their ground state (12 atoms, 32 k-points, further k-points of its own for the field's response): 36 s on 16 vCPUs (AMD EPYC).", "Together these used 12 vCPU-minutes."]}}